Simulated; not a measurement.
{"formula": "Sr2CaBiN", "space_group": "P4/mmm", "property": "band gap", "method": {"name": "HSE06, without phonons or spin–orbit coupling, but for the values that name the coupling", "program": "dft", "known_error": "In our tests on 56 compounds of Tl, Pb or Bi, HSE06 without spin–orbit coupling missed the measured gap by 0.5 eV on average, and was usually too wide."}, "notes": ["The change that spin–orbit coupling makes to the gap is from HSE06 made self-consistent with it.", "The gap with the coupling is the one to compare with measurement.", "In our tests on 16 gaps under 4 eV, HSE06 with the coupling was 0.2 eV narrower than measured on average, and it can be 1 eV narrower in an ionic crystal.", "The remaining notes are on the crystal's structure and ground state.", "The ground state's two gaps alone don't show whether spin–orbit coupling has inverted the bands."], "caution": "Some of these results are doubtful; see the notes after them.", "structure": {"cell": {"a": 5.196, "c": 4.903}, "sites": [["Sr", "2e", 0, 0.5, 0.5], ["Ca", "1a", 0, 0, 0], ["Bi", "1c", 0.5, 0.5, 0], ["N", "1b", 0, 0, 0.5]], "relaxed_in": "r²SCAN+rVV10", "starting_structure": "a calculated one from the Alexandria database"}, "values": {"band_gap_eV": 0.64, "gap_type": "direct", "valence_top_at": "Γ", "conduction_bottom_at": "Γ", "least_direct_gap_eV": 0.64, "band_gap_with_spin_orbit_eV": 0.21, "least_direct_gap_with_spin_orbit_eV": 0.21}, "ground_state": {"method": "r²SCAN+rVV10", "program": "dft", "energy_above_hull_meV_per_atom": 16, "band_gap_eV": 0.37, "band_gap_with_spin_orbit_eV": 0.07, "magnetic_order": "none"}, "notes_on_the_results": {"notes": ["In so narrow a gap the coupling may have inverted the bands, which this calculation doesn't check."]}, "run_times": {"this_property": ["HSE06 single point (5 atoms, 108 k-points): 8 s on 16 vCPUs (AMD EPYC).", "HSE06+SOC single point (5 atoms, 108 k-points): 56 s on 16 vCPUs (AMD EPYC).", "HSE06+SOC single point with band energies, 3 runs (5 atoms, 108 k-points, bands at 3 k-points): 99 s to 2.0 min each on 16 vCPUs (AMD EPYC), summing to 5.5 min.", "Together these used 1.8 vCPU-hours."]}}